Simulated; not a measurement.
{"formula": "Ce2Rh3Be", "space_group": "R-3m", "property": "relaxed structure and formation energy", "method": {"name": "r²SCAN", "program": "dft", "known_error": "On alloys and other crystals with few anions or none in our tests, it missed measured formation enthalpies by 0.05 eV per atom and volumes by 1.5% on average. Its competing phases and elements may have used any of our builds. Put on one zero, their energies agreed within 0.13 meV per atom in nine of ten, but about one magnetic run in fifty ended in another state."}, "notes": ["A learned potential took the relaxation's first steps, and DFT finished it. No distortion of lower symmetry was looked for, except any that an order of spins or orbitals brings, so the crystal may be unstable against one.", "The hull is built from a list of measured and predicted phases of these elements, in the same method. Most of those were relaxed by a learned potential and then loosely by DFT, which in a few left the potential's cell as it was.", "In our tests the cohesive energies of 22 transition metals missed by 0.4 eV per atom on average, and a compound carries its elements' errors in proportion.", "The states at the Fermi level are averaged over about 0.1 eV.", "The formation energy is relative to fcc Ce, fcc Rh and hcp Be.", "Our list of phases has no other structure of this formula, so none was compared.", "r²SCAN leaves the 4f electron of trivalent Ce at the Fermi level, which can make an insulator a metal. A partly filled 4f shell has several states in r²SCAN, and a calculation can end in one that is up to 0.1 eV per atom above the lowest.", "r²SCAN can give a metal moments that are too large, or that the real one lacks, and can choose the wrong order.", "The moment on Ce is the spin alone, without the orbital moment, which opposes the spin and is usually larger."], "caution": "Some of these results are doubtful; see the notes after them.", "structure": {"cell": {"a": 5.607, "c": 11.174}, "sites": [["Ce", "6c", 0, 0, 0.3685], ["Rh", "9d", 0.5, 0, 0.5], ["Be", "3a", 0, 0, 0]], "relaxed_in": "r²SCAN", "before_relaxation": {"source": "a calculated one from the Alexandria database", "space_group": "R-3m", "cell": {"a": 5.604, "c": 11.281}, "sites": [["Ce", "6c", 0, 0, 0.3706], ["Rh", "9d", 0.5, 0, 0.5], ["Be", "3a", 0, 0, 0]]}}, "values": {"formation_energy_eV_per_atom": -0.762, "energy_above_hull_meV_per_atom": 0, "cohesive_energy_eV_per_atom": 5.44, "band_gap_eV": 0.0, "states_at_fermi_level_per_eV_per_atom": 0.76, "unenhanced_sommerfeld_coefficient_mJ_per_K2_per_mol_of_atoms": 1.79, "density_g_per_cm3": 9.79, "volume_Å3_per_atom": 16.9, "magnetic_order": "ferromagnetic", "kind_of_order_is_decided_in_this_method": false, "net_moment_μB_per_formula_unit": 1.14, "dimensions_of_bonding": 3, "is_polar": false, "nearest_neighbours_Å": {"Rh–Be": 2.47, "Ce–Rh": 2.78}, "neighbours": {"Ce": "9 Rh (3 at 2.78 and 6 at 3.17 Å), 4 Ce (1 at 2.94 and 3 at 3.33 Å) and 3 Be at 3.26 Å", "Rh": "2 Be at 2.47 Å (180° apart), 6 Ce (2 at 2.78 and 4 at 3.17 Å) and 4 Rh at 2.80 Å [distorted icosahedron]", "Be": "6 Rh at 2.47 Å and 6 Ce at 3.26 Å [icosahedron]"}, "lowest_mixture_of_other_formulas": [{"formula": "Ce4Rh9Be5", "space_group": "R-3m", "share_of_atoms": 0.6, "formation_energy_eV_per_atom": -0.724, "structure_is_by_analogy": true}, {"formula": "CeRh", "space_group": "Cmcm", "share_of_atoms": 0.4, "formation_energy_eV_per_atom": -0.794, "structure_is_from": "the Materials Project"}], "energy_above_that_mixture_meV_per_atom": -10}, "notes_on_the_results": {"notes": ["The relaxed crystal is itself among the listed phases, one from Alexandria.", "The magnetic order is undecided, since the lowest states are too close to rank with confidence."]}, "run_times": {"relaxation_and_ground_state": ["The learned potential PET-MAD, first guess at the structure, which DFT may not use (6 atoms): 20 s on 4 vCPUs (Intel Xeon).", "r²SCAN single point, 7 runs: from 8 s (6 atoms, 80 k-points, spin-polarised) to 42 s (6 atoms, 10×10×10 k-mesh, spin-polarised) on 4 vCPUs (Intel Xeon), summing to 2.2 min.", "r²SCAN single point, 6 runs (spin-polarised): from 12 s (12 atoms, 200 k-points, light settings) to 39 s (24 atoms, 392 k-points) on 16 vCPUs (Intel Xeon), summing to 2.2 min.", "r²SCAN relaxation (6 atoms, 500 k-points, spin-polarised, 5 steps): 14 s on 16 vCPUs (Intel Xeon).", "r²SCAN single point, 2 runs (spin-polarised, light settings): 1.7 min (12 atoms, 200 k-points) and 2.1 min (6 atoms, 7×7×7 k-mesh) on 4 vCPUs (Intel Xeon).", "r²SCAN single point, 3 runs (spin-polarised, light settings): from 46 s (12 atoms, 200 k-points) to 2.2 min (24 atoms, 112 k-points) on 16 vCPUs (Intel Xeon), summing to 4.0 min.", "r²SCAN single point with band energies (6 atoms, 1,568 k-points, bands at 247 k-points, spin-polarised): 26 s on 16 vCPUs (Intel Xeon).", "Together these used 2.3 vCPU-hours."]}}